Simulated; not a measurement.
{"material": "amorphous SiO₂", "defect": "interstitial Br", "method": "These results are calculated by density functional theory, in the hybrid HSE06 unless a key names another functional. The film is modelled by 6 periodic cells, with no surface, which were chosen from 12 for a low energy, a wide gap and few dangling bonds. First the learned potential PET-MAD-S 1.6 quenched them from the melt at about 80 K/ps, with springs to keep hot anions from pairing. r²SCAN then aged each by keeping whichever of over 100 local disturbances lowered it, and r²SCAN+rVV10 relaxed it to zero stress. Plain r²SCAN then relaxed its atoms once more. Each site is a random hollow of a cell. The film only relaxes about the defect, and isn't melted or annealed with it, so an impurity that was there during growth may be bonded otherwise. The search can move the defect by a bond or more, and to another place at each charge. Our plane-wave PAW DFT code relaxed each charge at fixed volume and spin, first in r²SCAN (500 eV) from distorted starts and from the neighbouring charges' structures, and then in HSE06 (450 eV) from the best of those, at the k-point (¼, ¼, ¼), with Γ too for the band edges. Spin–orbit coupling and zero-point motion are left out. Charged cells have Kumagai and Oba's correction, and vertical levels that of Gake et al., both in our own code, with the film's dielectric constants from perturbation theory in r²SCAN, at Γ in one to three of its cells.", "known_error": "In our tests, mostly on vacancies, H and main-group guests in oxides and nitrides, a site's thermodynamic level in HSE06 moved by 0.05 eV in VASP at the same structures (root mean square), by 0.2 in a cell four times as large, and by 0.2 with 60% more starts, which moved a mean of six sites by 0.1. Most hardly moved, and a few by 1 eV or more. Those starts moved HSE06's vertical levels by 0.4 eV, and formation energies in both HSE06 and r²SCAN by 0.2, apart from two sites in Si₃N₄. Where we compared them, HSE06's gaps of such cells lay from about 1.5 eV under measured ones (SiO₂ and AlN) to about 1 over (Nb₂O₅), so whether a level near an edge is in a real film's gap isn't settled.", "check_against_measurements": "In HSE06, eleven vertical levels in amorphous oxides were 0.9 eV from measured absorption, photoemission and detrapping energies (root mean square), which misses our bar of 0.6, though an absorption also has the attraction that these leave out. The error in a change was 1.2 eV, against 2.1 for predicting none. HSE06's thermodynamic levels in two silicate glasses failed against redox potentials in melts: under 80% of pairs were in order, and changes were worse than predicting none. A melt compensates each charge and these cells don't, and the errors follow the defect's charge, by about 1 eV for each unit.", "warnings": ["Some of these results are doubtful; see the notes after them."], "definitions": "A level is the Fermi level at which two relaxed charges are equal in energy, whatever barrier lies between them. A vertical level keeps the atoms of its first charge, and has no attraction between electron and hole. Each method's edges are its own highest filled and lowest empty levels of the same cell with nothing added. They can be tail states, and they and the film's own traps can lie on the miscoordinated atoms that a fast quench leaves. U is the level at which a charge gains an electron less that at which it loses one. It is given only at sites where every carrier is on or beside the defect, so its mean needn't be the difference of the mean levels. A carrier counts as spread if under about half of it lies in a sphere of 15 atoms' volume. So small a cell can't hold a shallow, hydrogen-like state. A state with no unpaired electron is spin-restricted. Each method has its own state of each charge, which is the lowest that it found, except that one with a spread carrier has to be 0.7 eV lower to count, and one with a carrier trapped elsewhere 0.5 eV. Charges that weren't tried can be lower, as the film itself can trap further carriers. A bond is any contact within 0.45 Å of the covalent radii's sum that no third atom bridges at over 80°. Formation energies have the Fermi level at the method's own valence edge, and exchange atoms with solid Br₂. They leave out what the glass itself gained, where undoing the defect shows a gain. An atom's spin or share is that in its Voronoi cell.", "charges_tried": ["+1", "0", "−1"], "site": "2 of 6", "place_angstrom": [11.25, 10.37, 8.95], "the_host_cells_atoms_by_number_of_bonds_in_r2scan": {"O": {"2": 72}, "Si": {"4": 36}}, "structure_before_relaxing_made_from_the_r2scan_host": {"lattice_angstrom": [[11.727, 0.015, -0.007], [0.015, 11.403, 0.171], [-0.007, 0.171, 11.573]], "positions_angstrom": {"O1": [3.82, 2.45, 1.67], "O2": [4.86, 1.62, 11.24], "O3": [5.85, 9.45, 1.54], "O4": [7.17, 10.68, 3.38], "O5": [0.85, 3.22, 7.81], "O6": [8.36, 8.76, 2.03], "O7": [6.43, 3.31, 5.99], "O8": [9.11, 4.17, 11.43], "O9": [11.18, 3.27, 10.03], "O10": [3.22, 9.47, 1.35], "O11": [8.32, 3.77, 4.19], "O12": [1.16, 5.36, 11.24], "O13": [7.91, 1.78, 7.53], "O14": [8.79, 6.46, 0.84], "O15": [11.63, 5.28, 2.88], "O16": [5.78, 6.83, 11.23], "O17": [3.09, 5.37, 9.44], "O18": [7.32, 2.04, 10.7], "O19": [3.64, 5.29, 0.4], "O20": [8.17, 5.28, 6.36], "O21": [9.35, 11.15, 6.89], "O22": [2.46, 0.52, 0.26], "O23": [4.16, 6.84, 4.23], "O24": [1.59, 3.27, 2.78], "O25": [9.71, 1.6, 11.51], "O26": [4.35, 0.02, 2.32], "O27": [10.11, 4.2, 7.78], "O28": [1.82, 3.36, 5.32], "O29": [9.74, 2.1, 5.67], "O30": [3.39, 2.97, 7.4], "O31": [10.5, 1.63, 8.13], "O32": [2.71, 7.66, 7.98], "O33": [7.91, 6.12, 9.99], "O34": [2.26, 5.29, 6.94], "O35": [10.15, 9.5, 11.03], "O36": [11.37, 3.28, 1.02], "O37": [10.45, 6.17, 10.46], "O38": [9.48, 6.71, 3.33], "O39": [6.07, 1.78, 3.05], "O40": [0.41, 8.67, 6.94], "O41": [2.91, 10.07, 10.35], "O42": [8.49, 11.21, 10.05], "O43": [2.39, 10.21, 7.74], "O44": [5.48, 5.63, 2.1], "O45": [10.49, 5.0, 5.21], "O46": [3.56, 0.79, 8.89], "O47": [9.61, 8.83, 5.98], "O48": [8.69, 1.38, 3.32], "O49": [3.83, 4.37, 3.79], "O50": [10.86, 8.05, 1.54], "O51": [5.88, 4.16, 11.47], "O52": [2.65, 8.63, 5.55], "O53": [0.72, 6.24, 8.84], "O54": [0.58, 7.9, 10.9], "O55": [0.8, 9.96, 0.5], "O56": [4.88, 9.89, 8.46], "O57": [7.2, 9.56, 7.13], "O58": [11.51, 7.32, 4.8], "O59": [6.25, 5.4, 4.52], "O60": [7.83, 11.16, 0.94], "O61": [7.63, 8.71, 10.56], "O62": [7.03, 0.81, 5.27], "O63": [10.34, 6.71, 7.13], "O64": [10.8, 2.86, 3.47], "O65": [5.33, 1.24, 7.14], "O66": [3.54, 1.84, 4.09], "O67": [5.32, 2.93, 9.14], "O68": [4.46, 9.29, 3.81], "O69": [5.12, 8.33, 6.26], "O70": [9.31, 9.15, 8.58], "O71": [6.15, 7.63, 8.66], "O72": [2.7, 3.19, 10.94], "Si73": [8.33, 0.85, 11.11], "Si74": [0.28, 6.41, 10.38], "Si75": [0.06, 3.68, 2.53], "Si76": [5.88, 2.74, 10.65], "Si77": [4.47, 9.85, 2.3], "Si78": [10.8, 6.07, 4.03], "Si79": [5.82, 8.86, 7.63], "Si80": [11.47, 8.79, 0.22], "Si81": [9.37, 1.3, 7.03], "Si82": [6.67, 1.8, 6.49], "Si83": [3.46, 10.57, 8.91], "Si84": [10.33, 3.1, 11.4], "Si85": [8.88, 9.63, 10.06], "Si86": [6.84, 7.34, 10.1], "Si87": [11.11, 3.1, 8.43], "Si88": [3.4, 1.83, 0.23], "Si89": [8.82, 9.66, 7.13], "Si90": [2.02, 8.8, 7.04], "Si91": [7.33, 9.98, 1.93], "Si92": [4.92, 5.55, 3.63], "Si93": [2.36, 10.31, 0.25], "Si94": [4.12, 8.26, 4.99], "Si95": [10.93, 7.91, 6.2], "Si96": [4.49, 1.52, 2.82], "Si97": [7.23, 0.81, 3.68], "Si98": [7.3, 4.45, 5.26], "Si99": [9.41, 2.56, 4.17], "Si100": [9.04, 5.75, 11.09], "Si101": [2.69, 3.24, 3.97], "Si102": [2.24, 6.15, 8.3], "Si103": [2.64, 4.81, 10.9], "Si104": [4.38, 2.0, 8.19], "Si105": [9.36, 7.51, 1.93], "Si106": [5.25, 5.38, 0.51], "Si107": [9.77, 5.28, 6.65], "Si108": [2.07, 3.68, 6.87], "Br109": [11.25, 10.37, 8.95]}}, "gap_in_hse06_ev": 7.51, "gap_in_r2scan_ev": 6.36, "levels": [{"charges": "+1/0", "above_valence_edge_in_hse06_ev": 2.26, "below_conduction_edge_in_hse06_ev": 5.25, "above_valence_edge_in_r2scan_ev": 1.26}, {"charges": "0/−1", "above_valence_edge_in_hse06_ev": 3.96, "below_conduction_edge_in_hse06_ev": 3.55, "above_valence_edge_in_r2scan_ev": 3.03}], "vertical_levels": [{"from_charge": "+1", "to_charge": "0", "above_valence_edge_in_hse06_ev": 5.11, "below_conduction_edge_in_hse06_ev": 2.4}, {"from_charge": "0", "to_charge": "+1", "above_valence_edge_in_hse06_ev": -0.03, "below_conduction_edge_in_hse06_ev": 7.54, "notes_on_hse06": ["Here it lies within the valence band."]}, {"from_charge": "0", "to_charge": "−1", "above_valence_edge_in_hse06_ev": 5.22, "below_conduction_edge_in_hse06_ev": 2.29}, {"from_charge": "−1", "to_charge": "0", "above_valence_edge_in_hse06_ev": 2.82, "below_conduction_edge_in_hse06_ev": 4.69}], "u_by_charge_in_hse06_ev": {"0": 1.7}, "states_in_hse06": [{"charge": "+1", "unpaired_electrons": 0, "carriers": "on or beside the defect", "lowest_of_the_charges_tried_at_fermi_levels": "below 2.26 eV", "formation_energy_in_r2scan_ev": 0.09, "correction_included_in_hse06_ev": 0.59, "bonds_of_the_added_Br": "O at 2.07, O at 2.11 Å", "new_bonds_between_anions": ["O31–Br109 at 2.11 Å", "O43–Br109 at 2.07 Å"], "unpaired_electrons_tried_in_either_method": [0, 2], "starts": {"HSE06": 1, "r²SCAN": 24}, "largest_force_ev_per_angstrom": 0.038, "relaxed_positions_of_atoms_that_moved_over_0.15_angstrom": {"O5": [0.98, 3.33, 7.86], "O9": [11.1, 3.15, 9.92], "O13": [8.12, 1.83, 7.46], "O26": [4.22, -0.04, 2.41], "O27": [10.15, 4.06, 7.61], "O29": [9.86, 1.98, 5.47], "O31": [10.78, 1.55, 7.85], "O34": [2.45, 5.32, 6.99], "O56": [4.79, 9.84, 8.33], "O64": [10.67, 2.91, 3.26], "O65": [5.52, 1.21, 7.29], "O68": [4.51, 9.16, 3.74], "Si81": [9.48, 1.24, 6.83], "Br109": [12.39, 11.57, 7.9]}}, {"charge": "0", "unpaired_electrons": 1, "carriers": "on or beside the defect", "lowest_of_the_charges_tried_at_fermi_levels": "above 2.26 eV and below 3.96 eV", "formation_energy_in_r2scan_ev": 1.35, "bonds_of_the_added_Br": "none", "atoms_with_most_spin": [{"atom": "Br109", "spin": 0.82}], "unpaired_electrons_tried_in_either_method": [1], "starts": {"HSE06": 1, "r²SCAN": 24}, "largest_force_ev_per_angstrom": 0.029, "relaxed_positions_of_atoms_that_moved_over_0.15_angstrom": {"O5": [0.53, 3.27, 7.67], "O7": [6.38, 3.42, 5.88], "O13": [7.62, 1.81, 7.52], "O20": [8.1, 5.4, 6.31], "O21": [9.2, 11.26, 6.92], "O27": [9.92, 4.39, 7.89], "O29": [9.54, 2.24, 5.76], "O30": [3.06, 2.9, 7.76], "O31": [10.12, 1.82, 8.26], "O41": [3.01, 9.95, 10.37], "O46": [3.73, 0.66, 8.96], "O47": [9.72, 9.01, 5.96], "O62": [6.87, 0.87, 5.23], "O65": [5.05, 1.44, 6.94], "Si81": [9.11, 1.41, 7.07], "Si82": [6.47, 1.9, 6.39], "Si83": [3.58, 10.47, 8.95], "Si87": [10.89, 3.23, 8.48], "Si107": [9.68, 5.41, 6.68], "Si108": [1.91, 3.63, 6.94], "Br109": [12.08, 11.43, 8.78]}}, {"charge": "−1", "unpaired_electrons": 0, "lowest_of_the_charges_tried_at_fermi_levels": "above 3.96 eV", "formation_energy_in_r2scan_ev": 4.38, "correction_included_in_hse06_ev": 0.25, "bonds_of_the_added_Br": "none", "unpaired_electrons_tried_in_either_method": [0], "starts": {"HSE06": 1, "r²SCAN": 17}, "largest_force_ev_per_angstrom": 0.037, "relaxed_positions_of_atoms_that_moved_over_0.15_angstrom": {"O5": [0.5, 3.18, 7.64], "O7": [6.41, 3.42, 5.84], "O11": [8.33, 3.9, 4.1], "O13": [7.55, 1.75, 7.5], "O21": [9.19, 11.27, 6.9], "O27": [9.97, 4.4, 7.91], "O28": [1.94, 3.21, 5.42], "O29": [9.49, 2.26, 5.78], "O30": [3.04, 2.92, 7.83], "O31": [10.01, 1.85, 8.29], "O34": [2.09, 5.2, 6.98], "O41": [3.08, 9.9, 10.38], "O43": [2.58, 10.14, 7.67], "O46": [3.79, 0.65, 8.96], "O47": [9.71, 9.01, 5.95], "O55": [0.84, 9.86, 0.68], "O62": [6.81, 0.86, 5.2], "O63": [10.28, 6.84, 7.1], "O65": [4.98, 1.51, 6.88], "Si81": [9.07, 1.4, 7.09], "Si82": [6.43, 1.9, 6.36], "Si87": [10.88, 3.18, 8.49], "Si108": [1.88, 3.59, 6.97], "Br109": [12.27, 11.54, 9.59]}}], "notes_on_the_results": {"warnings": ["HSE06 often shares a hole between two O in silica, as at five of our six sites of Al there, where spin resonance finds it on one."]}}